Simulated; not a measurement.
{"formula": "Ru2HfSn", "space_group": "Fm-3m", "property": "relaxed structure and ground state", "method": {"name": "r²SCANh", "program": "dft", "in_general": "The crystal is relaxed with density functional theory in a plane-wave PAW code, using r²SCANh, a hybrid of r²SCAN with a tenth of exact exchange, with spin. DFT starts from a learned potential's guess (PET-MAD or PET-OMat) where that lies near the starting structure, and from the starting structure too where the guess goes far. A few collinear magnetic orders are tried wherever a moment survives, and the relaxation keeps the starting symmetry unless such an order lowers it. All this is at 0 K, for perfectly ordered crystals, without zero-point energy, spin–orbit coupling, a Hubbard U or long-range dispersion forces. Here r²SCAN relaxes each crystal first and searches its magnetic orders. r²SCANh then relaxes it again on a coarser k-mesh, and its energy is corrected to the usual mesh by the change that r²SCAN shows between the two. That leaves an error of about 2 meV per atom in an insulator, and up to 20 in a metal. Where both functionals give a crystal no moments and a gap of over 0.15 eV, and r²SCAN shows that the coarser mesh displaces its structure, that is corrected in the same way."}, "values": {"volume_Å3_per_atom": 16.28, "density_g_per_cm3": 12.73, "formation_energy_eV_per_atom": -0.806, "band_gap_eV": 0.34, "least_direct_gap_eV": 0.38, "magnetic_order": "none"}, "structure": {"cell": {"a": 6.387}, "sites": [["Ru", "8c", 0.25, 0.25, 0.25], ["Hf", "4a", 0, 0, 0], ["Sn", "4b", 0.5, 0.5, 0.5]], "relaxed_in": "r²SCANh", "starting_structure": "a calculated one from the Materials Project", "before_relaxation": {"space_group": "Fm-3m", "cell": {"a": 6.402}, "sites": [["Ru", "8c", 0.25, 0.25, 0.25], ["Hf", "4a", 0, 0, 0], ["Sn", "4b", 0.5, 0.5, 0.5]]}}, "notes_on_the_results": {"notes": ["Relaxed Ru₂HfSn: space group Fm-3m, 4 atoms in the primitive cell, 16.28 Å³ per atom, 12.73 g/cm³", "Neighbours: Ru has 4 Hf at 2.77 Å, 4 Sn at 2.77 Å and 6 Ru at 3.19 Å. Hf has 8 Ru at 2.77 Å and 6 Sn at 3.19 Å. Sn has 8 Ru at 2.77 Å and 6 Hf at 3.19 Å.", "Formation energy: −0.806 eV per atom, from hcp Ru (space group P6_3/mmc), hcp Hf (space group P6_3/mmc) and grey Sn (space group Fd-3m).", "Magnetism: no moments. No lower state with moments came from a search in r²SCAN, or from a start with high spins in r²SCANh.", "r²SCAN had relaxed the crystal to 16.41 Å³ per atom.", "Band gap (r²SCANh): 0.34 eV, indirect, from Γ to X. The least direct gap is 0.38 eV, at Γ. On this structure r²SCAN has no gap."]}, "run_times": {"this_calculation": ["The learned potential PET-MAD, first guess at the structure, which DFT may not use (4 atoms): 13 s on 4 vCPUs (AMD EPYC).", "r²SCAN single point, 6 runs (4 atoms): from 4 s to 7 s (both of those: 8×8×8 k-mesh, spin-polarised, light settings) on 4 vCPUs, summing to 32 s.", "r²SCAN relaxation, 2 runs (4 atoms): 7 s (15×15×15 k-mesh, 2 steps) and 14 s (8×8×8 k-mesh, 5 steps) on 4 vCPUs (AMD EPYC).", "r²SCANh single point, 3 runs (4 atoms): from 7 s (6×6×6 k-mesh) to 13 s (7×7×7 k-mesh, spin-polarised) on 16 vCPUs, summing to 32 s.", "r²SCANh single point (4 atoms, 7×7×7 k-mesh, spin-polarised): 29 s on 16 vCPUs (AMD EPYC).", "r²SCANh relaxation (4 atoms, 7×7×7 k-mesh, 5 steps): 44 s on 16 vCPUs (Intel Xeon).", "r²SCAN single point with band energies, 3 runs (4 atoms, 9×9×9 k-mesh): from 6 s (bands at 11 k-points) to 8 s (bands at 376 k-points) on 4 vCPUs, summing to 22 s.", "r²SCANh single point with band energies, 3 runs (4 atoms, 6×6×6 k-mesh, bands at 2 k-points): 12 s each on 16 vCPUs, summing to 36 s.", "Together these used 43 vCPU-minutes."]}}